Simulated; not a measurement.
{"formula": "Cu3B7O13Br", "space_group": "F-43c", "property": "band gap", "method": {"name": "HSE06, without phonons or spin–orbit coupling", "program": "dft", "known_error": "In our tests on nine magnetic oxides of copper, HSE06's gap was always wider than the measured one, by 1.4 eV on average."}, "notes": ["Excitations within a partly filled d shell can absorb light far below this gap.", "The remaining notes are on the crystal's structure and ground state.", "r²SCAN can choose the wrong magnetic order, or give one to a crystal that really has none."], "values": {"band_gap_eV": 3.13, "gap_type": "indirect, but nearly direct", "valence_top_at": "Γ", "conduction_bottom_at": "X", "least_direct_gap_eV": 3.16, "least_direct_gap_at": "Γ", "sizes_of_the_largest_moments_within_atomic_spheres_μB": {"Cu": 0.8}}, "structure": {"cell": {"a": 11.952}, "sites": [["Cu", "24c", 0, 0.25, 0.25], ["B", "24d", 0.25, 0, 0], ["B", "32e", 0.081, 0.081, 0.081], ["O", "8a", 0, 0, 0], ["O", "96h", 0.0172, 0.0991, 0.1803], ["Br", "8b", 0.25, 0.25, 0.25]], "relaxed_in": "r²SCAN", "starting_structure": "a measured one from the Crystallography Open Database"}, "ground_state": {"method": "r²SCAN", "program": "dft", "energy_above_hull_meV_per_atom": 0, "band_gap_eV": 0.91, "magnetic_order": "antiferromagnetic"}, "run_times": {"this_property": ["HSE06 single point with band energies (48 atoms, 16 k-points, bands at 3 k-points, spin-polarised): 1.9 min on 16 vCPUs (AMD EPYC)."]}}